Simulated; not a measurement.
{"material": "amorphous In₅₈Sn₂₈Mg₁₄ oxide", "family": "amorphous oxide semiconductors", "design": {"base": "In", "second": "Mg", "second_percent": 14, "third": "Sn", "third_percent": 28, "fourth": null, "fourth_percent": 0}, "nominal_atomic_percent": {"In": 22.57, "Mg": 5.45, "O": 61.09, "Sn": 10.89}, "method": "One cell of this glass, which learned potentials quenched from the melt and DFT then relaxed. One cell's values scatter about the glass's. Springs kept the hot anions from pairing. So fast a quench leaves more disorder than a real glass has, and the composition may really crystallise or unmix. VASP then calculated the cells in r²SCAN+rVV10 at one k-point, without spin. A cell counts as relaxed if no force is over 0.15 eV/Å. A learned potential proposes how the ions follow a strain or a field, and directions in which it slides are pinned. That can leave one cell's modulus a fifth too high. The moduli are Voigt's averages, an upper bound. Neighbours are counted within 1.32 times the cation's usual distance to its three nearest anions, and their means are over the cations. The mean bond length averages each kind of bond's median. The formation energy is from the elements' crystals and molecules, whose runs had their own cutoff and k-meshes, with no correction. The electrons' responses are plain r²SCAN's. ε∞ is from our DFT code, by perturbation theory on a 3×3×3 mesh, with the cells as VASP had relaxed them. The ions' part of κ is VASP's, with Born charges from a finite field at one k-point. The spectrum is VASP's, of independent electrons on a 3×3×3 mesh, with the empty bands raised by HSE06's shift. Tauc's line is fitted where α is 30,000 to 200,000 per cm, and no gap is given where it ends well below the cells' lowest transitions. The index is at 633 nm, from our DFT code's ε∞, with that spectrum's dispersion.", "check_against_measurements": {"summary": "Against measurements on dense films and bulk glasses of oxides and oxynitrides, this method's mean error, and its root-mean-square error in a change, were: density 1% low and 5% (45 cases); Young's modulus 18% low and 21% (29 cases); index 1% high and 3% (34 cases); dielectric constant κ 3% low and 37% (76 cases); Tauc gap 13% low and 23% (31 cases, and 1 with no value). Over amorphous materials of all sorts, they were 1% high and 2% for 50 bond lengths, and 1% high and 13% for 53 coordination numbers. No formation energy or thermal conductivity was compared. Those cases had ε∞ from VASP's finite field at one k-point, so the index and κ with our DFT code's ε∞ haven't been compared with measurements.", "properties": {"density": {"bar": "met", "least_change_taken_as_resolved": "12%"}, "Young's modulus": {"bar": "missed, with an error in a change of 21% (23% among films), against a bar of 11% and 64% for predicting no change", "least_change_taken_as_resolved": "26%"}, "refractive index": {"bar": "missed, with an error in a change of 4.1% among films, against a bar of 3.5% and 19% for predicting no change", "least_change_taken_as_resolved": "7%"}, "dielectric constant κ": {"bar": "missed, with an error in a change of 37% (45% among films), against a bar of 15% and 90% for predicting no change", "least_change_taken_as_resolved": "57%"}, "mean bond length": {"bar": "missed, with an error in a change of 2.7% among films, against a bar of 2% and 22% for predicting no change", "least_change_taken_as_resolved": "4%"}, "mean coordination number": {"bar": "missed, with an error in a change of 13% (15% among films), against a bar of 10% and 69% for predicting no change", "least_change_taken_as_resolved": "17%"}}}, "atoms_in_the_cell": {"In": 24, "Mg": 5, "O": 63, "Sn": 11}, "density_g_per_cm3": 6.545, "youngs_modulus_gpa": 102.774, "mean_coordination": 5.65, "mean_bond_length_angstrom": 2.128, "formation_energy_ev_per_atom": -1.904, "static_dielectric_constant": 18.562, "refractive_index": 2.134, "bulk_modulus_gpa": 117.89, "shear_modulus_gpa": 37.932, "electronic_dielectric_constant": 4.306, "hse06_gap_between_levels_at_gamma_ev": 2.303, "failures": [], "structure_from_the_learned_potential": {"cubic_cell_side_angstrom": 10.963, "positions_angstrom": {"In": [[1.874, 10.631, 6.834], [0.298, 5.467, 5.269], [0.818, 7.817, 7.754], [7.685, 10.14, 0.517], [4.053, 2.166, 8.3], [6.567, 9.797, 4.04], [2.937, 5.264, 6.78], [5.467, 1.205, 2.072], [2.854, 10.697, 3.225], [7.984, 7.205, 2.981], [1.244, 5.28, 10.053], [0.303, 2.28, 7.839], [3.718, 7.906, 9.095], [1.399, 7.541, 2.27], [8.446, 1.794, 2.641], [9.396, 10.054, 8.051], [10.89, 1.757, 4.781], [4.686, 10.588, 10.437], [3.441, 8.169, 5.334], [9.78, 7.538, 0.086], [4.629, 8.255, 1.514], [1.408, 10.47, 10.393], [8.083, 7.233, 6.181], [5.342, 5.325, 4.109]], "Mg": [[6.645, 2.631, 10.442], [7.408, 4.985, 0.829], [8.432, 4.139, 5.081], [10.166, 9.511, 4.989], [5.75, 4.806, 8.717]], "O": [[10.507, 6.712, 9.166], [9.464, 0.552, 0.772], [2.149, 1.557, 7.545], [7.369, 8.678, 7.531], [9.512, 5.465, 6.279], [1.605, 6.812, 6.025], [4.32, 6.306, 5.613], [6.112, 8.801, 10.925], [10.811, 0.119, 6.194], [0.288, 9.001, 3.385], [4.769, 0.506, 3.946], [6.639, 2.56, 3.35], [0.389, 8.997, 0.583], [3.126, 8.324, 3.045], [3.405, 1.296, 10.184], [2.258, 6.429, 8.646], [6.295, 0.844, 0.077], [8.892, 5.667, 1.953], [7.618, 6.001, 7.954], [4.831, 0.979, 6.765], [10.016, 8.424, 6.724], [4.0, 4.174, 8.055], [5.746, 4.315, 10.73], [1.931, 1.534, 4.185], [8.385, 8.583, 4.556], [7.381, 5.835, 4.637], [8.928, 8.765, 1.675], [5.352, 6.737, 8.923], [3.395, 5.076, 2.919], [6.19, 2.689, 8.59], [7.571, 0.255, 8.046], [0.537, 9.863, 8.604], [0.508, 6.293, 0.829], [2.73, 4.067, 10.897], [8.657, 9.072, 9.844], [5.352, 9.053, 5.605], [2.736, 8.778, 7.387], [9.67, 1.276, 8.798], [7.091, 3.105, 6.06], [3.049, 9.24, 10.5], [8.593, 3.535, 9.112], [5.945, 5.428, 2.118], [5.031, 9.697, 8.621], [9.847, 0.43, 3.521], [2.331, 9.875, 5.017], [10.582, 4.018, 0.112], [7.252, 0.005, 2.425], [3.791, 2.531, 1.946], [9.7, 2.675, 6.404], [1.507, 0.337, 1.54], [4.456, 3.444, 4.853], [3.652, 6.747, 0.48], [0.762, 1.674, 10.297], [4.317, 10.411, 1.606], [0.315, 4.298, 8.337], [7.09, 0.309, 5.463], [1.693, 3.969, 5.423], [9.725, 3.378, 3.613], [1.208, 3.309, 2.225], [6.119, 8.101, 2.919], [8.016, 6.448, 10.549], [0.361, 6.003, 3.354], [8.16, 2.921, 0.787]], "Sn": [[10.531, 10.21, 2.0], [7.021, 7.725, 9.335], [5.736, 1.875, 5.126], [6.048, 10.269, 7.036], [2.738, 3.323, 3.721], [2.192, 2.245, 0.686], [9.74, 2.269, 10.581], [7.955, 2.165, 7.612], [10.623, 4.661, 2.048], [9.419, 5.218, 8.364], [4.271, 4.933, 1.034]]}}, "structure_relaxed_by_dft": {"cubic_cell_side_angstrom": 10.961, "positions_angstrom": {"In": [[1.896, 10.635, 6.832], [0.287, 5.437, 5.271], [0.813, 7.816, 7.74], [7.694, 10.134, 0.519], [4.065, 2.157, 8.315], [6.56, 9.8, 4.031], [2.924, 5.257, 6.798], [5.466, 1.216, 2.067], [2.855, 10.69, 3.224], [7.992, 7.211, 2.97], [1.249, 5.288, 10.054], [0.305, 2.273, 7.832], [3.719, 7.915, 9.076], [1.436, 7.493, 2.283], [8.455, 1.777, 2.642], [9.418, 10.074, 8.051], [10.894, 1.762, 4.773], [4.694, 10.585, 10.44], [3.429, 8.157, 5.324], [9.805, 7.567, 0.058], [4.63, 8.244, 1.5], [1.432, 10.477, 10.378], [8.071, 7.242, 6.18], [5.329, 5.344, 4.116]], "Mg": [[6.645, 2.632, 10.448], [7.394, 4.984, 0.849], [8.408, 4.144, 5.053], [10.17, 9.526, 4.971], [5.746, 4.804, 8.726]], "O": [[10.501, 6.705, 9.149], [9.471, 0.559, 0.787], [2.161, 1.553, 7.571], [7.319, 8.656, 7.533], [9.489, 5.468, 6.265], [1.588, 6.795, 6.017], [4.313, 6.302, 5.635], [6.109, 8.812, 10.902], [10.823, 0.142, 6.203], [0.307, 8.973, 3.37], [4.761, 0.528, 3.94], [6.65, 2.565, 3.348], [0.403, 9.01, 0.554], [3.151, 8.302, 3.054], [3.406, 1.294, 10.203], [2.259, 6.431, 8.648], [6.307, 0.844, 0.07], [8.859, 5.611, 2.013], [7.626, 5.999, 7.982], [4.832, 0.99, 6.759], [9.998, 8.44, 6.721], [4.004, 4.166, 8.059], [5.741, 4.311, 10.743], [1.937, 1.528, 4.18], [8.385, 8.588, 4.549], [7.363, 5.852, 4.645], [8.945, 8.765, 1.667], [5.349, 6.729, 8.963], [3.354, 5.091, 2.928], [6.198, 2.688, 8.598], [7.579, 0.248, 8.02], [0.555, 9.855, 8.595], [0.494, 6.297, 0.828], [2.72, 4.062, 10.891], [8.665, 9.086, 9.829], [5.337, 9.06, 5.586], [2.737, 8.767, 7.37], [9.671, 1.26, 8.805], [7.075, 3.124, 6.06], [3.061, 9.231, 10.509], [8.611, 3.527, 9.1], [5.918, 5.449, 2.123], [4.976, 9.743, 8.595], [9.863, 0.404, 3.526], [2.32, 9.873, 5.013], [10.582, 4.015, 0.112], [7.247, 0.006, 2.417], [3.801, 2.561, 1.937], [9.691, 2.684, 6.405], [1.514, 0.341, 1.546], [4.454, 3.456, 4.84], [3.607, 6.735, 0.506], [0.762, 1.677, 10.295], [4.325, 10.407, 1.612], [0.336, 4.296, 8.32], [7.088, 0.321, 5.45], [1.686, 3.944, 5.441], [9.728, 3.355, 3.619], [1.198, 3.301, 2.226], [6.138, 8.113, 2.888], [8.022, 6.471, 10.604], [0.356, 5.985, 3.359], [8.159, 2.914, 0.787]], "Sn": [[10.556, 10.198, 1.992], [7.036, 7.707, 9.341], [5.73, 1.888, 5.122], [6.042, 10.267, 7.026], [2.73, 3.324, 3.728], [2.185, 2.248, 0.69], [9.742, 2.266, 10.581], [7.952, 2.169, 7.599], [10.611, 4.654, 2.045], [9.434, 5.2, 8.336], [4.249, 4.921, 1.046]]}}, "run_times": ["r²SCAN response to a field in our DFT code, 4 runs (98 to 103 atoms): 26 to 33 s each on one H100."]}